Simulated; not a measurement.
{"formula": "Zr2Cu5Al", "space_group": "Pbam", "property": "plasma frequency and Fermi velocity", "method": {"name": "r²SCAN", "program": "The DFT code and BoltzTraP2 26.3.1", "known_error": "In our tests on 28 metals, its plasma frequencies missed the measured ones by 13% in the median and were mostly too high, most of all in the magnets Fe and FeSn, at 1.7 and 2.6 times the measured."}, "notes": ["BoltzTraP2 interpolated the bands from 2700 irreducible k-points. The sums over the Fermi surface are at 300 K, without spin–orbit coupling. The plasma frequency is Drude's, unscreened. All electrons are taken to have one mean free path λ, which isn't calculated. Correlations that make electrons heavier are left out."], "values": {"plasma_frequency_eV": 3.5, "rms_fermi_velocity_1e5_m_per_s": 3.61, "resistivity_times_mean_free_path_1e-16_ohm_m2": 16.2, "lowest_plasma_frequency_eV": 2.77, "highest_plasma_frequency_eV": 4.17, "resistivity_times_mean_free_path_along_best_axis_1e-16_ohm_m2": 12.5, "resistivity_times_mean_free_path_along_worst_axis_1e-16_ohm_m2": 24.7}, "structure": {"cell": {"a": 4.788, "b": 12.207, "c": 4.031}, "sites": [["Zr", "4g", 0.2431, 0.1616, 0], ["Cu", "2b", 0, 0, 0.5], ["Cu", "4g", 0.248, 0.4357, 0], ["Cu", "4h", 0.2444, 0.3102, 0.5], ["Al", "2d", 0, 0.5, 0.5]], "relaxed_in": "r²SCAN", "starting_structure": "a calculated one from the Alexandria database"}, "ground_state": {"method": "r²SCAN", "program": "dft", "energy_above_hull_meV_per_atom": 60, "magnetic_order": "none"}, "notes_on_the_results": {"notes": ["The plasma frequency is 4.17 eV along c, 3.43 along a and 2.77 along b, with a root mean square of 3.50. On their own k-mesh, these sums have 0.53 states per eV and atom at the Fermi level.", "The resistivity times λ is 12.5 × 10⁻¹⁶ Ω m² along c, 15.5 along a and 24.7 along b, with a harmonic mean of 16.2."]}, "run_times": {"this_property": ["r²SCAN single point with band energies, 14 runs (16 atoms, 210 k-points): from 13 s (bands at 70 k-points) to 87 s (bands at 540 k-points) on 16 vCPUs, summing to 11 min.", "BoltzTraP2, band interpolation and Boltzmann transport, 5 runs (16 atoms): from 4 s (9 bands, 70 irreducible k-points) to 49 s (10 bands, 2,700 irreducible k-points) on 4 vCPUs (AMD EPYC), summing to 71 s.", "Together these used 3.1 vCPU-hours."]}}